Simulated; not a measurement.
{"formula": "Cu6Zn8Al", "space_group": "R-3", "property": "plasma frequency and Fermi velocity", "method": {"name": "r²SCAN", "program": "The DFT code and BoltzTraP2 26.3.1", "known_error": "In our tests on 28 metals, its plasma frequencies missed the measured ones by 13% in the median and were mostly too high, most of all in the magnets Fe and FeSn, at 1.7 and 2.6 times the measured."}, "notes": ["BoltzTraP2 interpolated the bands from 3386 irreducible k-points. The sums over the Fermi surface are at 300 K, without spin–orbit coupling. The plasma frequency is Drude's, unscreened. All electrons are taken to have one mean free path λ, which isn't calculated. Correlations that make electrons heavier are left out."], "structure": {"cell": {"a": 7.037, "c": 14.854}, "sites": [["Cu", "18f", 0, 0.3319, 0.3789], ["Zn", "6c", 0, 0, 0.3306], ["Zn", "18f", 0.0006, 0.6656, 0.7886], ["Al", "3a", 0, 0, 0]], "relaxed_in": "r²SCAN", "starting_structure": "a calculated one from the Alexandria database"}, "values": {"plasma_frequency_eV": 7.02, "rms_fermi_velocity_1e5_m_per_s": 9.04, "resistivity_times_mean_free_path_1e-16_ohm_m2": 9.86, "lowest_plasma_frequency_eV": 6.76, "highest_plasma_frequency_eV": 7.15, "resistivity_times_mean_free_path_along_best_axis_1e-16_ohm_m2": 9.74, "resistivity_times_mean_free_path_along_worst_axis_1e-16_ohm_m2": 9.93}, "ground_state": {"method": "r²SCAN", "program": "dft", "energy_above_hull_meV_per_atom": 75, "magnetic_order": "none"}, "notes_on_the_results": {"notes": ["The plasma frequency is 7.15 eV in the ab plane and 6.76 along c, with a root mean square of 7.02. On their own k-mesh, these sums have 0.33 states per eV and atom at the Fermi level.", "The resistivity times λ is 9.93 × 10⁻¹⁶ Ω m² in the ab plane and 9.74 along c, with a harmonic mean of 9.86."]}, "run_times": {"this_property": ["r²SCAN single point with band energies, 13 runs (15 atoms, 6×6×6 k-mesh): from 9 s (bands at 70 k-points) to 32 s (bands at 320 k-points) on 16 vCPUs, summing to 5.0 min.", "BoltzTraP2, band interpolation and Boltzmann transport, 4 runs (15 atoms, 5 bands): from 10 s (70 irreducible k-points) to 22 s (538 irreducible k-points) on 4 vCPUs (Intel Xeon), summing to 63 s.", "BoltzTraP2, band interpolation and Boltzmann transport (15 atoms, 5 bands, 3,386 irreducible k-points): 40 s on 32 vCPUs (AMD EPYC).", "Together these used 1.8 vCPU-hours."]}}